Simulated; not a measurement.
{"formula": "K6Mn3Br14", "space_group": "P3", "property": "band gap", "method": {"name": "HSE06, without phonons or spin–orbit coupling", "program": "dft", "known_error": "In our tests on 44 magnetic insulators of 3d metals, HSE06 missed the measured gap, mostly an edge of absorption, by 0.7 eV on average, and was usually too wide."}, "notes": ["The least direct gap is taken within one spin.", "HSE06 can hold up moments and open a false gap in a compound that is really a metal, as many with one d electron or a mixed valence are.", "The remaining notes are on the crystal's structure and ground state.", "r²SCAN+U+rVV10 can choose the wrong magnetic order, or give one to a crystal that really has none."], "caution": "The crystal's structure or ground state is in some doubt; see the notes after the results.", "values": {"band_gap_eV": 0.67, "gap_type": "indirect", "valence_top_at": "Γ", "conduction_bottom_at": "L", "least_direct_gap_eV": 0.7, "least_direct_gap_at": "Γ", "sizes_of_the_largest_moments_within_atomic_spheres_μB": {"Mn": 4.41}}, "structure": {"cell": {"a": 11.341, "c": 6.83}, "sites": [["K", "3d", 0.045, 0.4801, 0], ["K", "3d", 0.284, 0.1967, 0.506], ["Mn", "1a", 0, 0, 0.0814], ["Mn", "1b", "1/3", "2/3", 0.5835], ["Mn", "1c", "2/3", "1/3", 0.7248], ["Br", "1a", 0, 0, 0.7178], ["Br", "1b", "1/3", "2/3", 0.2182], ["Br", "3d", 0.0707, 0.2325, 0.2155], ["Br", "3d", 0.1876, 0.7567, 0.7172], ["Br", "3d", 0.4595, 0.253, 0.9365], ["Br", "3d", 0.5335, 0.1266, 0.5168]], "relaxed_in": "r²SCAN+U+rVV10 (U = 1.7 eV on Mn)", "starting_structure": "a calculated one from the Alexandria database"}, "ground_state": {"method": "r²SCAN+U+rVV10", "program": "dft", "energy_above_hull_meV_per_atom": 53, "band_gap_eV": 0.07, "magnetic_order": "ferromagnetic", "kind_of_order_is_decided_in_this_method": false}, "notes_on_the_results": {"notes": ["Both edges belong to the majority spin.", "The remaining notes are on the crystal's structure and ground state.", "The magnetic order is undecided, since the lowest states are too close to rank with confidence.", "The Mn ions lie on a symmetry axis and, by a rough count from the net moment, may have their d level partly filled, and no run started from a Jahn–Teller distortion that alternates from ion to ion. So r²SCAN+U+rVV10 could have missed a gap that needs such a distortion, or an order of the orbitals or charges."]}, "run_times": {"this_property": ["HSE06 single point with band energies, 2 runs (23 atoms, 9 k-points, spin-polarised): 80 s (bands at 3 k-points) and 2.5 min (bands at 4 k-points) on 16 vCPUs.", "HSE06 single point with band energies (23 atoms, 9 k-points, bands at 4 k-points, spin-polarised): 80 s on 32 vCPUs (Intel Xeon).", "PBEsol+U single point, 6 runs (23 atoms, 9 k-points, spin-polarised): 22 to 68 s each on 4 vCPUs (Intel Xeon), summing to 5.3 min.", "PBEsol+U search for the lowest filling of the orbitals (23 atoms, 9 k-points, spin-polarised, light settings): 1.7 min on 4 vCPUs (Intel Xeon).", "Together these used 2.2 vCPU-hours."]}}